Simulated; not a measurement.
{"formula": "Sn2O3", "space_group": "C2/m", "property": "large polarons", "method": {"name": "r²SCAN+rVV10, by Fröhlich's model and Feynman's solution of it, from the band masses, the Born charges and the vibrations at Γ, with the response to a field in r²SCAN", "program": "dft", "known_error": "In our tests on six simple semiconductors and halides, the electrons' coupling lay within 20% of the value that follows from measurements in five (listed by Devreese, arXiv:cond-mat/0004497) and was half of it in CuCl (whose measured phonon we took from memory), and holes, edges of d or f bands and compounds of Pb, Bi or Po weren't tested."}, "notes": ["Spin–orbit coupling is left out. Where an edge is made of the levels of Sn, other than s levels, it can change that carrier's mass severalfold, and the other values change with the mass.", "Masses are in electron masses, at the polar phonons' energy from each band edge, and α is the Fröhlich coupling. The model leaves out short-range forces, which can trap a carrier whatever its α.", "Here k is in the reciprocal vectors of the cell that is given.", "The remaining notes are on the crystal's structure and ground state.", "The gap in r²SCAN+rVV10 is typically 20 to 30% too narrow, by our tests."], "caution": "The crystal's structure or ground state is in some doubt; see the notes after the results.", "values": {"electron_frohlich_coupling": 0.865, "electron_polaron_binding_meV": 57, "electron_polaron_mass_m_e": 0.44, "hole_frohlich_coupling": 1.6, "hole_polaron_binding_meV": 106, "hole_polaron_mass_m_e": 1.5, "mean_longitudinal_polar_phonon_meV": 65}, "structure": {"cell": {"a": 14.534, "b": 3.213, "c": 7.874, "beta": 121.63}, "sites": [["Sn", "4i", 0.1198, 0, 0.359], ["Sn", "4i", 0.3504, 0, 0.1784], ["O", "4i", 0.1342, 0, 0.6418], ["O", "4i", 0.1802, 0, 0.0165], ["O", "4i", 0.4898, 0, 0.7292]], "relaxed_in": "r²SCAN+rVV10", "starting_structure": "a calculated one from the Alexandria database"}, "ground_state": {"method": "r²SCAN+rVV10", "program": "dft", "energy_above_hull_meV_per_atom": 122, "magnetic_order": "none"}, "notes_on_the_results": {"notes": ["ε∞ is 5.31 and ε₀ is 10.5, and 1/ε∞ − 1/ε₀, as a mean over directions, is 0.0952. The longitudinal polar modes that screen most lie between 32 and 86 meV.", "Electrons, at a point near k = (0.68, 0, −0.46): the conductivity mass is 0.38, and α uses ⟨√m⟩² = 0.38. Summed over the polar modes, α is 0.86, and with a mean phonon of 65 meV the length √(ħ/2mω) is 12.5 Å. The polaron is bound by 56.7 meV, and its mass is 0.44.", "Holes, at a point near k = (0.98, 0.4, −0.5): the conductivity mass is 1.0, and α uses ⟨√m⟩² = 1.3. Summed over the polar modes, α is 1.60, and with a mean phonon of 65 meV the length √(ħ/2mω) is 6.8 Å. The polaron is bound by 106 meV, and its mass is 1.5. With the band's anisotropy, the coupling is taken to add to the polaron's mass as α = 1.95 would in a round band. By direction and band, the masses run from about 0.61 to 5.4 or more, so one mass stands for them only roughly.", "The remaining notes are on the crystal's structure and ground state.", "Another structure of this formula, one from OQMD in space group R-3, lies 37 meV per atom below the crystal."]}, "run_times": {"this_property": ["r²SCAN+rVV10 finite-difference Γ-point phonons with their ground state (10 atoms, 108 k-points): 57 s on 16 vCPUs (AMD EPYC).", "r²SCAN DFPT permittivity and Born charges with their ground state (10 atoms, 108 k-points, further k-points of its own for the field's response): 27 s on 16 vCPUs (AMD EPYC).", "r²SCAN+rVV10 single point with band energies, 2 runs (10 atoms, 81 k-points): 7 s (bands at 197 k-points) and 12 s (bands at 393 k-points) on 16 vCPUs (AMD EPYC).", "r²SCAN+rVV10 single point with band energies, 2 runs (10 atoms, 81 k-points, bands at 1 k-point): 9 s each on 4 vCPUs (AMD EPYC).", "Together these used 29 vCPU-minutes."]}}